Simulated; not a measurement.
{"formula": "PdSeO3", "space_group": "Pnma", "property": "relaxed structure and formation energy", "method": {"name": "r²SCAN", "program": "dft", "known_error": "On oxides and halides in our tests, it missed measured formation enthalpies by 0.07 eV per atom and volumes by 1% on average. Its competing phases and elements may have used any of our builds. Put on one zero, their energies agreed within 0.13 meV per atom in nine of ten, but about one magnetic run in fifty ended in another state."}, "notes": ["The hull is built from a list of measured and predicted phases of these elements, in the same method. Most of those were relaxed by a learned potential and then loosely by DFT, which in a few left the potential's cell as it was.", "In our tests the cohesive energies of 22 transition metals missed by 0.4 eV per atom on average, and a compound carries its elements' errors in proportion.", "A label such as O1 counts that element's sites, in the structure's order.", "The formation energy is relative to fcc Pd (ferromagnetic in r²SCAN, unlike the real metal; the moments lower that metal by about 10 meV per Pd atom), trigonal Se and O₂ molecules.", "In our tests on compounds of Rh, Ir, Pd, Pt or Au with oxygen or a halogen, the gap in r²SCAN was typically 30 to 50% narrower than HSE06's, which may itself be too wide."], "structure": {"cell": {"a": 6.716, "b": 7.009, "c": 5.904}, "sites": [["Pd", "4a", 0, 0, 0], ["Se", "4c", 0.0665, 0.25, 0.4632], ["O", "4c", 0.0756, 0.25, 0.154], ["O", "8d", 0.2081, 0.0571, 0.5177]], "relaxed_in": "r²SCAN", "before_relaxation": {"source": "a calculated one from the Alexandria database", "space_group": "Pnma", "cell": {"a": 6.892, "b": 7.017, "c": 6.36}, "sites": [["Pd", "4a", 0, 0, 0], ["Se", "4c", 0.0734, 0.25, 0.4354], ["O", "4c", 0.0849, 0.25, 0.1411], ["O", "8d", 0.2107, 0.0526, 0.489]]}}, "values": {"formation_energy_eV_per_atom": -0.659, "energy_above_hull_meV_per_atom": 20, "cohesive_energy_eV_per_atom": 3.69, "band_gap_eV": 1.37, "gap_is_direct": false, "least_direct_gap_eV": 1.61, "density_g_per_cm3": 5.58, "volume_Å3_per_atom": 13.9, "magnetic_order": "none", "dimensions_of_bonding": 3, "is_polar": false, "nearest_neighbours_Å": {"Se–O": 1.68, "Pd–O": 2.0}, "neighbours": {"Pd": "4 O (2 at 2.00 and 2 at 2.04 Å) [PdO₄ square, angles 85 to 95°]", "Se": "3 O (2 at 1.68 and 1 at 1.83 Å) [SeO₃ trigonal pyramid]", "O1": "1 Se at 1.83 Å and 2 Pd at 2.04 Å", "O2": "1 Se at 1.68 Å and 1 Pd at 2.00 Å (Se–O–Pd 135°)"}, "shortest_distances_of_other_pairs_Å": {"Pd–Pd": 3.5}, "lowest_mixture_of_other_formulas": [{"formula": "PdSe2O5", "space_group": "C2/c", "share_of_atoms": 0.8, "formation_energy_eV_per_atom": -0.695, "structure_is_from": "the Materials Project"}, {"formula": "PdO", "space_group": "P4_2/mmc", "share_of_atoms": 0.2, "formation_energy_eV_per_atom": -0.586, "structure_is_from": "the Materials Project"}], "energy_above_that_mixture_meV_per_atom": 14}, "measured": ["Measured on PdSeO3 (P21/m): optical gap 2.71 eV (nanostructure, 2 layers, UV-vis absorption).", "Measured on PdSeO3 (P21/m): volume 15.14 Å³/atom (193 K, diffraction)."], "notes_on_the_results": {"notes": ["DFT reaches this structure both by itself and after a learned potential has taken the relaxation's first steps. No distortion of lower symmetry was looked for, except any that an order of spins or orbitals brings, so the crystal may be unstable against one.", "Through its 4 O, Pd shares corners with 2 Pd (Pd–O–Pd 119°) and 4 Se. Through its 3 O, Se shares corners with 4 Pd.", "The crystal lies 20 meV per atom above another structure of this formula, a measured one (COD 4333283) in space group P2_1/m. That structure has a formation energy of −0.679 eV per atom and 15.7 Å³ per atom, and is listed with 10 atoms in its primitive cell. On its own mesh of k-points, that structure's gap is 1.5 eV in r²SCAN.", "The relaxed crystal is itself among the listed phases, one built by analogy with a form of NiSeO₃.", "No moments survive from a start with parallel spins.", "The band gap is indirect, from the zone-boundary point k = (0.5, 0, 0.5) to Γ. The least direct gap lies at Γ. Here k is in the reciprocal axes of the conventional cell."]}, "run_times": {"relaxation_and_ground_state": ["The learned potential PET-MAD, first guess at the structure, which DFT may not use (20 atoms): 14 s on 4 vCPUs (AMD EPYC).", "r²SCAN single point, 3 runs (20 atoms): from 14 s (36 k-points, spin-polarised) to 26 s (150 k-points) on 4 vCPUs (AMD EPYC), summing to 64 s.", "r²SCAN relaxation, 3 runs (20 atoms): from 13 s (24 k-points, 2 steps) to 28 s (36 k-points, 8 steps) on 4 vCPUs (AMD EPYC), summing to 67 s.", "r²SCAN single point with band energies (20 atoms, 36 k-points, bands at 73 k-points): 13 s on 16 vCPUs (AMD EPYC).", "r²SCAN single point with band energies (20 atoms, 36 k-points, bands at 21 k-points): 17 s on 4 vCPUs (AMD EPYC).", "Together these used 14 vCPU-minutes."]}}